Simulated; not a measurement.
{"formula": "LiGaW2O8", "space_group": "P2/c", "property": "Seebeck coefficient against doping and temperature", "of": {"carriers": "holes"}, "method": {"name": "Boltzmann equation at a constant relaxation time, on r²SCAN's bands with spin–orbit coupling", "program": "The DFT code and BoltzTraP2 26.3.1", "known_error": "In our only tests with gaps over 1 eV in r²SCAN, on three oxides and TiCoSb, whose gaps reach 2.2 eV, it fell short of all 14 measured coefficients, typically by a third. Our checks add no k-points between the lines that a note describes, so a value can occasionally be off by several times what they show, above all where many bands cross near an edge, as in a supercell."}, "notes": ["Each mass is that of one parabolic band with as many holes and the same conductivity or Seebeck coefficient.", "The values without an axis are for grains of all orientations side by side. In so low a symmetry the axes are the conductivity's principal ones, which are found anew at each doping and temperature.", "While one sign of carrier conducts, the coefficient depends on how the relaxation time changes with energy, and not on its length. The second set of values has scattering in proportion to the density of states, which in doped crystals missed measurements by more, nearly always falling short, and sometimes had the wrong sign.", "Doping only moves the Fermi level in the static crystal's bands, which is crude at 10²¹ per cm³. Phonon drag and polarons are left out, and whether the crystal can be so doped or so heated isn't calculated.", "The remaining notes are on the crystal's structure and ground state.", "A real form can lie above another if it is made at high pressure or temperature. DFT can also misrank two forms, as r²SCAN puts rutile above anatase, and hcp Co above bcc.", "In a wide-gap oxide of Ti, V, Nb, Ta, Mo or W, the gap in r²SCAN is typically 0 to 15% below the measured edge of absorption, by our tests."], "caution": "Some of these results are doubtful; see the notes after them.", "structure": {"cell": {"a": 9.3, "b": 5.665, "c": 4.884, "beta": 90.41}, "sites": [["Li", "2e", 0, 0.16, 0.25], ["Ga", "2f", 0.5, 0.1681, 0.25], ["W", "4g", 0.2498, 0.316, 0.7429], ["O", "4g", 0.1278, 0.1203, 0.6007], ["O", "4g", 0.1524, 0.4005, 0.0589], ["O", "4g", 0.3698, 0.3799, 0.426], ["O", "4g", 0.3861, 0.1186, 0.9105]], "relaxed_in": "r²SCAN", "starting_structure": "a calculated one from the Materials Project"}, "values": {"net_doping_per_cm3": [1e+18, 1e+19, 1e+20, 1e+21], "seebeck_coefficient_microvolt_per_K": {"300 K": [779, 581, 384, 197], "600 K": [845, 647, 449, 251], "900 K": [874, 676, 478, 279]}, "seebeck_coefficient_with_scattering_by_density_of_states_microvolt_per_K": {"300 K": [714, 515, 319, 141], "600 K": [814, 615, 418, 225], "900 K": [859, 660, 462, 266]}, "seebeck_coefficient_by_axis_microvolt_per_K": {"best conducting": {"300 K": [767, 569, 372, 190], "600 K": [844, 645, 447, 250], "900 K": [873, 674, 476, 277]}, "second": {"300 K": [818, 619, 421, 224], "600 K": [855, 657, 458, 258], "900 K": [879, 680, 482, 282]}, "third": {"300 K": [762, 564, 367, 177], "600 K": [835, 637, 438, 242], "900 K": [872, 674, 475, 278]}}, "conductivity_over_relaxation_time_1e18_per_ohm_m_s": {"300 K": [0.0051, 0.051, 0.51, 4.7], "600 K": [0.0036, 0.036, 0.36, 3.5], "900 K": [0.0028, 0.028, 0.28, 2.7]}, "conductivity_over_relaxation_time_by_axis_1e18_per_ohm_m_s": {"best conducting": {"300 K": [0.0072, 0.072, 0.71, 6.3], "600 K": [0.0049, 0.049, 0.48, 4.6], "900 K": [0.0038, 0.038, 0.38, 3.6]}, "second": {"300 K": [0.0042, 0.042, 0.42, 4.2], "600 K": [0.0035, 0.035, 0.35, 3.4], "900 K": [0.0028, 0.028, 0.28, 2.7]}, "third": {"300 K": [0.004, 0.04, 0.4, 3.5], "600 K": [0.0025, 0.025, 0.25, 2.4], "900 K": [0.0019, 0.019, 0.19, 1.8]}}, "fermi_level_below_the_valence_band_top_eV": {"300 K": [-0.17, -0.11, -0.05, 0.01], "600 K": [-0.41, -0.29, -0.17, -0.04], "900 K": [-0.65, -0.47, -0.3, -0.11]}, "conductivity_mass_in_electron_masses": {"300 K": [5.5, 5.5, 5.5, 6.0], "600 K": [7.8, 7.8, 7.8, 8.2], "900 K": [9.9, 9.9, 10, 10]}, "seebeck_mass_in_electron_masses": {"300 K": [9.2, 9.2, 9.2, 9.4], "600 K": [7.6, 7.6, 7.6, 7.4], "900 K": [6.4, 6.4, 6.3, 6.2]}, "highest_power_factor_over_relaxation_time_1e10_W_per_m_K2_s": {"300 K": 18, "600 K": 22, "900 K": 21}, "doping_at_that_power_factor_per_cm3": {"300 K": 1e+21, "600 K": 1e+21, "900 K": 1e+21}, "seebeck_coefficient_at_that_power_factor_microvolt_per_K": {"300 K": 197, "600 K": 251, "900 K": 279}, "gap_of_these_bands_eV": 3.61}, "ground_state": {"method": "r²SCAN", "program": "dft", "energy_above_hull_meV_per_atom": 7, "magnetic_order": "none"}, "notes_on_the_results": {"notes": ["The holes are so heavy that they may hop rather than move in bands, which the calculation assumes.", "The bands have a gap of 3.61 eV, against a gap of 3.63 eV without spin–orbit coupling.", "Within 0.3 eV of their top, the valence bands have maxima at Γ (one valley), at a point near k = (0.42, 0, 0.24) (2 valleys), at Γ (one valley, 0.05 eV lower), at the zone-boundary point k = (0.5, 0, 0) (one valley, 0.11 eV lower) and further off at other points. Here k is in the reciprocal axes of the conventional cell. Valleys with a barrier of under 15 meV between them count as one. Where two bands cross, the interpolation can make the crossing look like a valley.", "The sums count the calculated bands' states within 1.2 eV of the band edges, with BoltzTraP2's limit on the Fermi function's argument (fd._FD_XMAX) set to 60. For the second set, our script finds the mean squared velocity at each energy in bins of 0.005 meV, on up to eight randomly shifted k-meshes.", "BoltzTraP2 interpolated the bands from 576 k-points that symmetry leaves distinct, and misses further points near the edges by about 1 meV. The crystal's lattice planes lie up to 9.3 Å apart, so each k-point near a band edge was put on a line of 12 across the zone, at right angles to those planes. As a check, the sums were repeated with lines of half as many, and with a Fourier series that is smoother from one line to the next, each time with other random shifts. That changes the given tables of Seebeck coefficients and conductivities by 2% or less, with a coefficient's size taken as at least 86 μV/K and at most 500.", "The highest power factor is sought among the dopings of 10¹⁷ to 10²¹ per cm³ that give the coefficient the carriers' own sign, and leave the Fermi level within 0.5 eV of the gap. At 300, 600 and 900 K it is still rising at one of those limits.", "The remaining notes are on the crystal's structure and ground state.", "The crystal lies 7 meV per atom above another structure of this formula, one built by analogy with a form of LiInW₂O₈, in space group C2/c."]}, "run_times": {"this_property": ["r²SCAN+SOC single point with band energies, 2 runs (24 atoms, 36 k-points): 19 s (bands at 48 k-points) and 60 s (bands at 126 k-points) on 16 vCPUs (AMD EPYC).", "r²SCAN+SOC single point with band energies, 3 runs (24 atoms, 36 k-points): from 46 s (bands at 150 k-points) to 1.9 min (bands at 149 k-points) on 16 vCPUs (Intel Xeon), summing to 4.0 min.", "BoltzTraP2, band interpolation and Boltzmann transport, 3 runs (24 atoms, 23 bands): from 21 s to 29 s (both of those: 576 irreducible k-points) on 4 vCPUs (AMD EPYC), summing to 74 s.", "BoltzTraP2, band interpolation and search for valleys (24 atoms, 23 bands, 134 irreducible k-points): 2 s on 4 vCPUs (Intel Xeon).", "Together these used 90 vCPU-minutes."]}}